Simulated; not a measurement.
{"formula": "SrAl3Ge3", "space_group": "R-3", "property": "optical response and colour of a metal", "method": {"name": "r²SCAN", "program": "dft", "known_error": "In our tests on 21 metals, its reflectance near 633 nm missed the measured one by 4 percentage points in the median, but by 19 to 28 in copper, TiN and AuAl₂, and in an earlier test by 38 in VN."}, "notes": ["The spectrum is that of independent particles, without local fields or spin–orbit coupling. The free electrons' damping isn't calculated, but taken as 0.1 eV. The transitions between bands are smeared by 0.1 eV, and their lifetimes, which would smooth peaks and dips, are left out.", "A reflectance is a flat surface's at normal incidence, and the colour is that of its mirror reflection in daylight. They and ε are means over polarisations. The film is free-standing and has that mean ε, and the sunlight is AM1.5G. The sphere is far smaller than the wavelength, and a value for a range is a mean over photon energy. The dip is the lowest clear local minimum from 390 to 750 nm, and its place is only rough.", "The lowest plasmon is taken as the first energy at which ε₁ rises through zero with an ε₂ under 2, or under 5 if that zero is sharp. The strongest peak of energy loss can lie far higher. Over 8 eV ε₁ often grazes zero, so the plasmon can be many eV wide, and another zero could have counted. Its energy hasn't been tested against measurement."], "values": {"unscreened_plasma_energy_of_free_electrons_eV": 2.79, "least_unscreened_plasma_energy_over_polarisations_eV": 2.0, "polarisation_of_plasmon_and_onset": "across c", "lowest_plasmon_eV": 13.8, "interband_onset_eV": null, "reflectance_percent": {"450 nm": 41, "550 nm": 36, "633 nm": 29, "650 nm": 28}, "permittivity_at_633_nm": {"ε1": 10, "ε2": 3.8}, "dip_in_reflectance": {"wavelength_nm": 700, "reflectance_percent": 24}, "interband_ε2": {"0.5 eV": 15, "0.75 eV": 12, "1 eV": 11, "1.25 eV": 11, "1.5 eV": 7.5, "2 eV": 4.0, "3 eV": 14, "5 eV": 13}, "colour_CIELAB": {"L*": 66, "a*": -4, "b*": -7, "C*": 8}, "sunlight_absorbed_by_an_opaque_piece_percent": 62, "daylight_through_a_10_nm_film_percent": 45, "width_of_hyperbolic_range_eV": 0.0, "absorption_of_a_small_sphere_in_water_um2_per_um3": {"400 to 700 nm": 6.5, "700 to 1350 nm": 8.5}, "mean_interband_ε2_from_800_to_2500_nm": 11}, "structure": {"cell": {"a": 7.154, "c": 23.106}, "sites": [["Sr", "6c", 0, 0, 0.1661], ["Al", "18f", 0.0007, 0.3358, 0.6294], ["Ge", "18f", 0.0014, 0.3286, 0.4094]], "relaxed_in": "r²SCAN", "starting_structure": "a calculated one from the Alexandria database"}, "ground_state": {"method": "r²SCAN", "program": "dft", "energy_above_hull_meV_per_atom": 81, "magnetic_order": "none"}, "notes_on_the_results": {"notes": ["The free electrons' plasma energy is 2.79 eV (3.1 across c and 2.0 along c). The plasmon is given for light polarised across c, where the crystal conducts best. That polarisation's ε₁ first rises through zero at 1.13 eV, but with an ε₂ of 13 that is too damped to count as a plasmon. The lowest zero that is sharp, or has little loss, is the plasmon at 13.80 eV.", "Up to 8 eV, the mean ε₂ of the transitions between bands has a local peak of 21 at 3.3 eV. For light polarised across c, the ε₂ of the transitions between bands is already over 1 at 0.3 eV, the lowest energy that is looked at, so no onset is given. A clear window, in which it stays under 1 just above the plasmon, is looked for only where the plasmon lies under 5 eV.", "At 633 nm, depending on the polarisation, it reflects 28% across c and 31% along c, a contrast of 3 points.", "Between 0.5 and 5 eV, a small sphere of it in water absorbs with its most prominent peak at 1.47 eV, where its cross-section for each volume is 12 μm² per μm³ and ε is 1.3 + 7.0i for the polarisation that absorbs most. By 5 eV that cross-section has risen further, to 39. The sphere's plasmon needs ε₁ near −3.5 and a small ε₂.", "From 3.54 eV to 4.67 eV, ε₁ is negative for one polarisation and positive for another, and that is the widest of several such stretches. But to count as hyperbolic it has to be larger in size than ε₂ in both, and no such range is 0.05 eV wide. Within that stretch it comes nearest at 4.43 eV, where ε is −3.8 + 14i across c and 6.3 + 24i along c."]}, "run_times": {"this_property": ["r²SCAN single point with independent-particle optics (14 atoms, 196 k-points, 167 bands, k·p interpolation between the k-points): 22 s on 16 vCPUs (AMD EPYC)."]}}